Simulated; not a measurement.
{"formula": "Dy2S3", "space_group": "Pnma", "property": "the gap in a hybrid that is tuned to an exact condition in this crystal", "method": {"name": "an optimally tuned hybrid, starting from the crystal as relaxed in r²SCAN", "program": "Our DFT code; Quantum ESPRESSO 7.5 and the patched development version 8.0dev_s227 for the tuning; Wannier90 4.0.3", "run_in": "an optimally tuned hybrid", "in_general": "It is a PBE-based variant of Wing et al.'s hybrid (arXiv:2012.03278). Exact exchange has a share 1/ε∞ at long range. At short range it is tuned until removing an electron from a valence Wannier function costs its level's depth. Elements beyond Ni bring spin–orbit coupling. On 16 simple solids' measured cells, ours missed measured gaps by 0.13 eV on average, 0.4 at worst, allowing for omitted zero-point motion. Quantum ESPRESSO gives the energies, Wannier90 the function, pydefect the images' term and our DFT code the bands. Our own scripts find the share and the function's level and spread, and take spin–orbit coupling and off-mesh edges from a simpler hybrid.", "caveats": ["With r²SCAN's permittivity in place of a hybrid's, this version's gaps lay 0.1 eV under the published method's on average in 16 solids, and 0.3 eV under at most.", "Our PAW files hold the 4f electrons of Dy in the core, as those of a trivalent ion, so its 4f moments and levels are left out unless a method treats that shell by name."]}, "notes": ["The crystal as relaxed in r²SCAN was calculated, with no atom moved, in a hybrid based on PBE whose share of exact exchange changes smoothly with the distance between electrons, from one value to another, and is half-way at 1.3 Å. That distance, set by a range parameter of 0.2 per bohr, is held fixed. Quantum ESPRESSO and Wannier90 tuned the share, and our DFT code gave the bands.", "The share at short range was tuned on a Wannier function of the topmost isolated valence bands (9 per formula unit), the one whose mean level was highest in a first trial. Its centre is at S, and its spread is 2.44 Å².", "The 4f electrons of Dy are held in the core, so this is the gap between the other bands, and any 4f level inside it is missed. The hybrid's stated error wasn't measured on such crystals.", "Our DFT code can't include spin–orbit coupling with that core."], "values": {"band_gap_by_the_optimally_tuned_hybrid_in_eV": 1.83, "excess_of_the_least_direct_gap_over_the_band_gap_by_the_optimally_tuned_hybrid_in_eV": 0.03, "tuned_share_of_exact_exchange_at_short_range_in_%": 30.3, "spread_of_the_Wannier_function_that_it's_tuned_on_in_Å²": 2.44}, "structure": {"cell": {"a": 7.303, "b": 3.876, "c": 15.158}, "sites": [["Dy", "4c", 0.1392, 0.25, 0.2049], ["Dy", "4c", 0.2661, 0.25, 0.9575], ["S", "4c", 0.0105, 0.25, 0.3927], ["S", "4c", 0.1521, 0.25, 0.7816], ["S", "4c", 0.377, 0.25, 0.5679]], "relaxed_in": "r²SCAN", "starting_structure": "a measured one from the Crystallography Open Database"}, "notes_on_the_results": {"notes": ["At long range the share is 13.8%, the inverse of the electronic permittivity, which by perturbation theory in r²SCAN is 7.24, the mean of the principal values 7.17, 7.17 and 7.39.", "In exact theory, taking an electron out of the highest filled level costs just that level's depth. A solid's bands are too spread out to show whether a hybrid obeys this, so it is asked of the function. In a cell of 80 atoms, with 0.23 eV added for the hole's periodic images, taking the electron out cost 0.08 eV more than the depth at a share of 26%, and 0.01 eV more than the depth at a share of 30%. A straight line through those gives the tuned share, 30.3%. An error of a tenth in the images' term would move that by 1.2 points.", "Band gap in the tuned hybrid, without spin–orbit coupling: 1.83 eV, indirect, from a point near k = (0.4, 0, 0) to Γ. The least direct gap is 1.86 eV, at Γ. Here k is in the reciprocal axes of the conventional cell."]}, "run_times": {"this_calculation": ["Our DFT code, r²SCAN DFPT permittivity and Born charges with their ground state (20 atoms, 48 k-points, 384-point k-mesh for the field's response in a reduced basis): 3.3 min on 16 vCPUs (AMD EPYC).", "pydefect, image-charge correction: 2 s on 4 vCPUs (AMD EPYC).", "Our DFT code, PBE-based global hybrid single point with band energies (20 atoms, 32 k-points, bands at 4 k-points): 2.4 min on 32 vCPUs (Intel Xeon).", "Our DFT code, range-separated hybrid single point (20 atoms, 32 k-points): 2.4 min on 32 vCPUs (Intel Xeon)."]}}